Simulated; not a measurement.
{"formula": "BeCdGe2As4", "space_group": "I-4", "property": "phonon spectrum", "method": {"name": "harmonic phonons by finite displacements in r²SCAN", "program": "The DFT code for the forces and phonopy 4.13 for the interpolation, with our own scripts for the force constants and sums", "known_error": "In our tests of r²SCAN on insulators without moments, the highest optical frequency at Γ, without any longitudinal shift, was typically 1.3% from the measured one (91 crystals) and the entropy at 298 K 1.2% (62), with nine in ten within about 6 and 4%, but one soft polar mode was 30% too low."}, "notes": ["The force constants are from frozen waves at 4 distinct wavevectors, on a superlattice that is at least 11 Å across.", "The LO–TO splitting is from Born charges and ε∞ found by perturbation theory with r²SCAN.", "The optical frequencies at Γ are without the shift of the longitudinal modes.", "The sums over the modes are given whether or not the crystal survives to each temperature, and leave out anharmonicity and thermal expansion.", "An instability between the calculated wavevectors could be missed, as could a weak one to a uniform strain.", "The Debye temperature is that of a Debye spectrum with the same mean frequency, and can lie far from the usual one, which rests on the sound waves.", "The dispersion's lines are in the reciprocal axes of the conventional cell, and run from Γ up to the wave that doubles the primitive cell. A point with * is interpolated, which is least sure for the lowest branches, and can make a real mode imaginary. At ζ = 0 the longitudinal modes have their shift for that direction.", "Wavevectors q are in the reciprocal axes of the conventional cell."], "values": {"has_imaginary_modes": false, "highest_frequency_cm-1": 473, "optical_frequencies_at_gamma_cm-1": [71, 71, 85, 116, 116, 133, 181, 199, 199, 201, 213, 220, 240, 247, 247, 265, 265, 275, 440, 440, 470], "highest_longitudinal_frequency_at_gamma_cm-1": 473, "frequencies_at_zone_boundary_cm-1": {"q = (1/2, 1/2, 0)": [51, 58, 58, 68, 68, 84, 104, 107, 157, 174, 191, 202, 206, 212, 228, 245, 250, 253, 268, 268, 276, 439, 450, 473], "q = (0, 0, 1)": [54, 54, 66, 75, 75, 91, 91, 104, 125, 147, 203, 203, 204, 223, 225, 241, 252, 252, 271, 271, 280, 447, 447, 473], "q = (1/2, 0, 1/2)": [59, 67, 71, 82, 91, 100, 115, 119, 132, 156, 176, 189, 202, 214, 223, 233, 253, 255, 270, 272, 274, 442, 445, 447]}, "dispersion_cm-1": {"(ζ, 0, 0)": {"ζ = 0": [0, 0, 0, 71, 71, 85, 116, 116, 133, 181, 199, 201, 201, 213, 220, 240, 247, 248, 265, 270, 275, 440, 449, 470], "ζ = 1/4*": [39, 44, 60, 73, 79, 90, 105, 117, 136, 174, 186, 201, 205, 212, 216, 235, 251, 251, 267, 272, 274, 442, 448, 456], "ζ = 1/2*": [58, 68, 71, 80, 95, 96, 112, 119, 133, 162, 171, 191, 199, 217, 223, 233, 254, 255, 269, 272, 273, 442, 444, 447], "ζ = 3/4*": [59, 63, 70, 82, 85, 94, 100, 107, 131, 154, 184, 196, 202, 222, 225, 237, 254, 256, 270, 272, 276, 445, 447, 459], "ζ = 1": [54, 54, 66, 75, 75, 91, 91, 104, 125, 147, 203, 203, 204, 223, 225, 241, 252, 252, 271, 271, 280, 447, 447, 473]}, "(ζ, ζ, 0)": {"ζ = 0": [0, 0, 0, 71, 71, 85, 116, 116, 133, 181, 199, 201, 201, 213, 220, 240, 247, 248, 265, 270, 275, 440, 449, 470], "ζ = 1/8*": [24, 30, 47, 71, 76, 87, 109, 114, 136, 177, 192, 201, 208, 209, 218, 237, 248, 252, 266, 271, 274, 441, 448, 463], "ζ = 1/4*": [43, 58, 67, 72, 85, 92, 98, 111, 134, 179, 188, 196, 206, 215, 217, 236, 249, 254, 267, 272, 274, 444, 446, 456], "ζ = 3/8*": [55, 60, 62, 69, 83, 85, 95, 110, 145, 181, 188, 194, 209, 212, 225, 240, 252, 253, 267, 271, 275, 441, 448, 465], "ζ = 1/2": [51, 58, 58, 68, 68, 84, 104, 107, 157, 174, 191, 202, 206, 212, 228, 245, 250, 253, 268, 268, 276, 439, 450, 473]}, "(0, 0, ζ)": {"ζ = 0": [0, 0, 0, 71, 71, 85, 116, 116, 134, 181, 199, 199, 201, 213, 224, 242, 247, 247, 265, 265, 277, 440, 440, 473], "ζ = 1/4*": [19, 19, 34, 72, 72, 83, 112, 112, 130, 184, 200, 200, 203, 204, 229, 242, 248, 248, 266, 266, 277, 441, 441, 473], "ζ = 1/2*": [37, 37, 62, 73, 73, 81, 104, 104, 121, 184, 194, 202, 202, 209, 231, 242, 250, 250, 268, 268, 278, 443, 443, 473], "ζ = 3/4*": [50, 50, 67, 74, 74, 95, 95, 99, 115, 164, 200, 203, 203, 217, 229, 241, 252, 252, 270, 270, 280, 446, 446, 473], "ζ = 1": [54, 54, 66, 75, 75, 91, 91, 104, 125, 147, 203, 203, 204, 223, 225, 241, 252, 252, 271, 271, 280, 447, 447, 473]}}, "density_of_states": {"bin_width_cm-1": 25, "percent_of_modes": [0, 2, 13, 11, 8, 3, 4, 9, 10, 7, 19, 1, 0, 0, 0, 0, 0, 9, 3]}, "mean_frequency_cm-1": 203, "mean_frequency_by_element_cm-1": {"Be": 426, "Cd": 113, "Ge": 189, "As": 177}, "debye_temperature_of_the_mean_frequency_K": 390, "widest_gap_cm-1": 159, "branch_groups": [{"branches": 18, "range_cm-1": [0, 258], "kinetic_energy_percent": {"As": 58, "Ge": 24, "Cd": 17}}, {"branches": 3, "range_cm-1": [265, 280], "kinetic_energy_percent": {"Ge": 54, "As": 46}}, {"branches": 3, "range_cm-1": [439, 473], "kinetic_energy_percent": {"Be": 93}}], "zero_point_energy_meV_per_atom": 37.8, "vibrational_free_energy_meV_per_atom": {"50 K": 37, "100 K": 33, "200 K": 16, "298 K": -12, "600 K": -139, "1000 K": -365}, "vibrational_entropy_J_per_K_mol_atoms": {"50 K": 3.7, "100 K": 10.7, "200 K": 22.7, "298 K": 31.4, "600 K": 47.9, "1000 K": 60.4}, "isochoric_heat_capacity_J_per_K_mol_atoms": {"50 K": 6.7, "100 K": 13.9, "200 K": 20.4, "298 K": 22.6, "600 K": 24.3, "1000 K": 24.7}, "isochoric_specific_heat_at_298_K_J_per_g_K": 0.319, "mean_on_site_force_constant_N_per_m": {"Be": 100, "Cd": 115, "Ge": 182, "As": 166}, "rms_displacement_along_one_axis_at_298_K_Å": {"Be": 0.105, "Cd": 0.109, "Ge": 0.088, "As": 0.089}, "rms_displacement_along_one_axis_at_0_K_Å": {"Be": 0.071, "Cd": 0.043, "Ge": 0.041, "As": 0.041}, "rms_displacement_by_axis_at_298_K_Å": {"Be": {"c": 0.104, "perpendicular to c": 0.106}, "Cd": {"c": 0.111, "perpendicular to c": 0.108}, "Ge": {"c": 0.085, "perpendicular to c": 0.089}, "As": {"c": 0.089, "perpendicular to c": 0.089}}}, "structure": {"cell": {"a": 5.66, "c": 11.203}, "sites": [["Be", "2a", 0, 0, 0], ["Cd", "2c", 0, 0.5, 0.25], ["Ge", "2b", 0, 0, 0.5], ["Ge", "2d", 0, 0.5, 0.75], ["As", "8g", 0.2254, 0.2497, 0.8849]], "relaxed_in": "r²SCAN", "starting_structure": "a calculated one from the Open Quantum Materials Database"}, "ground_state": {"method": "r²SCAN", "program": "dft", "energy_above_hull_meV_per_atom": 39, "magnetic_order": "none"}, "notes_on_the_results": {"notes": ["The zone's boundary is listed only where a wave doubles the cell. The softest mode there has 51% of its kinetic energy on Cd, 37% on As and 13% on Ge, and moves the atoms mostly perpendicular to c. Cd moves furthest.", "The remaining notes are on the crystal's structure and ground state.", "At its size, the gap in r²SCAN is typically 20 to 40% too narrow, by our tests, and can be under half the real one."]}, "run_times": {"this_property": ["r²SCAN single point (8 atoms, 288 k-points): 30 s on 4 vCPUs (AMD EPYC).", "r²SCAN single point, 58 runs: from 15 s (8 atoms, 288 k-points) to 38 s (16 atoms, 144 k-points) on 16 vCPUs, summing to 26 min.", "r²SCAN DFPT permittivity and Born charges with their ground state (8 atoms, 200 k-points, further k-points of its own for the field's response): 1.9 min on 16 vCPUs (AMD EPYC).", "phonopy, phonon spectrum and thermal properties from given force constants (8 atoms): 2 s on 4 vCPUs (AMD EPYC).", "phonopy, phonon density of states from given force constants (8 atoms): 2 s on 4 vCPUs (AMD EPYC).", "phonopy, phonon dispersion from given force constants (8 atoms): 2 s on 4 vCPUs (AMD EPYC).", "Together these used 7.5 vCPU-hours."]}}